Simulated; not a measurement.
{"formula": "NiGe3P4", "space_group": "I-42m", "property": "electronic permittivity and Born charges", "method": {"name": "HSE06 perturbation theory, with the ions held, on the structure from r²SCAN", "program": "dft", "known_error": "In our tests of HSE06 on 19 crystals without moments, the electronic permittivity was typically 2% from the measured one, and at worst 35% too low."}, "notes": ["HSE06, or a U, can also open a gap in a crystal that is really a metal, and an insulator's response then doesn't apply to it.", "The structure's stability wasn't tested in HSE06."], "caution": "Some of these results are doubtful; see the notes after them.", "structure": {"cell": {"a": 5.316, "c": 10.658}, "sites": [["Ni", "2a", 0, 0, 0], ["Ge", "2b", 0, 0, 0.5], ["Ge", "4d", 0, 0.5, 0.25], ["P", "8i", 0.2336, 0.2336, 0.1154]], "relaxed_in": "r²SCAN", "starting_structure": "a calculated one from the Alexandria database"}, "values": {"electronic_permittivity": null, "refractive_index": null, "principal_refractive_indices": null, "birefringence": null, "reflectance_below_the_gap": null, "electronic_polarisability_Å3_per_formula_unit": null, "electronic_permittivity_tensor": null, "born_charges_e": null}, "ground_state": {"method": "r²SCAN", "program": "dft", "energy_above_hull_meV_per_atom": 7, "magnetic_order": "none"}, "notes_on_the_results": {"notes": ["The numbers that follow are only as calculated, and are too unsure to count as results. The response to a field didn't converge with the k-points of our usual mesh, and no finer one was run.", "Electronic permittivity ε∞, with the ions held: 14.99 in the plane of a and b and 15.88 along c, with a mean of 15.29. Well below the gap and above the vibrations, the mean gives a refractive index of 3.910, and the birefringence is 0.114, with the higher index for a field along c.", "Born charges in e, as means over directions: Ni −2.72, Ge1 +1.90, Ge2 +1.79, P −0.69 (principal values −1.79, −1.25 and +0.97).", "The crystal has no gap in r²SCAN, and a separate run found one of 0.34 eV in HSE06.", "Where the gap without exact exchange is narrow or closed, as it is here, HSE06's electronic permittivity can be far off.", "The remaining notes are on the crystal's structure and ground state.", "The ground state's bands, in r²SCAN, touch or overlap only slightly, and that functional can close a real gap."]}, "run_times": {"this_property": ["HSE06 single point (8 atoms, 75 k-points): 12 s on 16 vCPUs (AMD EPYC).", "HSE06 DFPT permittivity and Born charges with their ground state (8 atoms, 75 k-points): 11 min on 16 vCPUs (AMD EPYC).", "Together these used 3.1 vCPU-hours."]}}